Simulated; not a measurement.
{"formula": "Sr3SnRuO7", "space_group": "I4mm", "property": "magnetocrystalline anisotropy and orbital moments", "method": {"name": "r²SCAN with spin–orbit coupling, by second variation with a local stand-in for r²SCAN's exchange–correlation kernel in the spins' response", "program": "dft", "known_error": "On 20 ferromagnetic metals in our tests, given their measured structures and orders, it had the measured easy direction for 15 and the anisotropy constant within a factor of two for 10, but another order can reverse its sign."}, "notes": ["These values belong to the calculated collinear order, which may well not be the real one, and another order would have others.", "The finest k-mesh has 2,304 points, with 98 empty bands and a smearing of 0.1 eV.", "An element's sites are numbered as they come in the structure.", "The remaining notes are on the crystal's structure and ground state.", "Without a U, r²SCAN can turn an insulating oxide or halide with moments into a metal.", "The magnetic orders were compared without spin–orbit coupling, which is strong on Ru, and can change which is lowest.", "r²SCAN can give a metal moments that are too large, or that the real one lacks, and can choose the wrong order."], "caution": "The crystal's structure or ground state is in some doubt; see the notes after the results.", "values": {"anisotropy_constant_MJ_per_m3": null}, "structure": {"cell": {"a": 3.982, "c": 20.671}, "sites": [["Sr", "2a", 0, 0, 0], ["Sr", "2a", 0, 0, 0.1806], ["Sr", "2a", 0, 0, 0.3709], ["Sn", "2a", 0, 0, 0.7823], ["Ru", "2a", 0, 0, 0.5844], ["O", "2a", 0, 0, 0.4879], ["O", "2a", 0, 0, 0.6823], ["O", "2a", 0, 0, 0.8823], ["O", "4b", 0, 0.5, 0.086], ["O", "4b", 0, 0.5, 0.2804]], "relaxed_in": "r²SCAN", "starting_structure": "a calculated one, made by putting other elements into a structure from the Materials Project or the Crystallography Open Database and relaxing it with the learned potential PET-OMat"}, "ground_state": {"method": "r²SCAN", "program": "dft", "energy_above_hull_meV_per_atom": 32, "magnetic_order": "ferromagnetic", "kind_of_order_is_decided_in_this_method": false}, "notes_on_the_results": {"notes": ["None of the figures below is given as a value, since it is an oxide or a halide that comes out as a metal, which is often false and then spoils the anisotropy.", "Spin–orbit coupling is added to the collinear state by second variation. In r²SCAN the spin moments within atomic spheres are Ru 1.16, O1 0.06, O2 0.06, O4 0.18 μB. The net spin moment gives μ₀M = 0.15 T.", "The easy axis comes out as c. Spins at right angles to it, along a, cost 2.06 meV per magnetic atom more, so K = 2.02 MJ/m³, to within about 0.07 from the k-points and their smearing.", "Orbital moments within atomic spheres, in second variation, with the spins along c and then along a, and positive where parallel to the atom's spin: Ru 0.064 and 0.038; O1 0.009 and 0.004; O2 0.008 and 0.002; O4 0.006 and 0.004 μB.", "The remaining notes are on the crystal's structure and ground state.", "The magnetic order is undecided, since the lowest states are too close to rank with confidence."]}, "run_times": {"this_property": ["r²SCAN single point with force-theorem magnetic anisotropy, 2 runs (12 atoms, 288 k-points, spin-polarised): 49 s and 1.7 min (2,304-point k-mesh for the non-self-consistent bands) on 16 vCPUs (AMD EPYC).", "pymatgen, Ewald sums of magnetic dipoles: 1 s on 4 vCPUs (AMD EPYC).", "Together these used 41 vCPU-minutes."]}}